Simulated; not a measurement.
{"formula": "ZrRh4Zn2Al", "space_group": "P4/mmm", "property": "plasma frequency and Fermi velocity", "method": {"name": "r²SCAN", "program": "The DFT code and BoltzTraP2 26.3.1", "known_error": "In our tests on 28 metals, its plasma frequencies missed the measured ones by 13% in the median and were mostly too high, most of all in the magnets Fe and FeSn, at 1.7 and 2.6 times the measured."}, "notes": ["BoltzTraP2 interpolated the bands from 168 irreducible k-points. The sums over the Fermi surface are at 300 K, without spin–orbit coupling. The plasma frequency is Drude's, unscreened. All electrons are taken to have one mean free path λ, which isn't calculated. Correlations that make electrons heavier are left out."], "values": {"plasma_frequency_eV": 4.03, "rms_fermi_velocity_1e5_m_per_s": 5.99, "resistivity_times_mean_free_path_1e-16_ohm_m2": 20.3, "lowest_plasma_frequency_eV": 3.91, "highest_plasma_frequency_eV": 4.27, "resistivity_times_mean_free_path_along_best_axis_1e-16_ohm_m2": 18.8, "resistivity_times_mean_free_path_along_worst_axis_1e-16_ohm_m2": 21.1}, "structure": {"cell": {"a": 4.293, "c": 6.189}, "sites": [["Zr", "1a", 0, 0, 0], ["Rh", "4i", 0, 0.5, 0.2642], ["Zn", "1b", 0, 0, 0.5], ["Zn", "1c", 0.5, 0.5, 0], ["Al", "1d", 0.5, 0.5, 0.5]], "relaxed_in": "r²SCAN", "starting_structure": "a calculated one from the Open Quantum Materials Database"}, "ground_state": {"method": "r²SCAN", "program": "dft", "energy_above_hull_meV_per_atom": 0, "magnetic_order": "none"}, "notes_on_the_results": {"notes": ["The plasma frequency is 3.91 eV in the ab plane and 4.27 along c, with a root mean square of 4.03. On their own k-mesh, these sums have 0.25 states per eV and atom at the Fermi level.", "The resistivity times λ is 21.1 × 10⁻¹⁶ Ω m² in the ab plane and 18.8 along c, with a harmonic mean of 20.3."]}, "run_times": {"this_property": ["r²SCAN single point with band energies, 2 runs (8 atoms, 392 k-points): 14 s (bands at 75 k-points) and 18 s (bands at 168 k-points) on 4 vCPUs (AMD EPYC).", "r²SCAN single point with band energies (8 atoms, 392 k-points, bands at 320 k-points): 11 s on 16 vCPUs (AMD EPYC).", "BoltzTraP2, band interpolation and Boltzmann transport, 2 runs (8 atoms, 6 bands): 13 s (168 irreducible k-points) and 19 s (75 irreducible k-points) on 4 vCPUs (Intel Xeon).", "Together these used 7.2 vCPU-minutes."]}}